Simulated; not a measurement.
{"formula": "Ag2HfTi2S6", "space_group": "P-31m", "property": "band gap", "method": {"name": "HSE06, without phonons or spin–orbit coupling, but for the values that name the coupling", "program": "dft", "known_error": "In our tests on 44 magnetic insulators of 3d metals, HSE06 missed the measured gap, mostly an edge of absorption, by 0.7 eV on average, and was usually too wide."}, "notes": ["Whether the gap is direct is judged in the zone of the magnetic cell, which is 4 times as large as the crystal's primitive cell and folds its bands.", "HSE06 can hold up moments and open a false gap in a compound that is really a metal, as many with one d electron or a mixed valence are.", "That is with the moments along c, and is only an estimate, since a magnet's band edges may be other states in the two methods.", "The remaining notes are on the crystal's structure and ground state.", "r²SCAN can choose the wrong magnetic order, or give one to a crystal that really has none."], "caution": "The crystal's structure or ground state is in some doubt; see the notes after the results.", "structure": {"cell": {"a": 6.17, "c": 6.483}, "sites": [["Ag", "2c", "1/3", "2/3", 0], ["Hf", "1b", 0, 0, 0.5], ["Ti", "2d", "1/3", "2/3", 0.5], ["S", "6k", 0.3358, 0, 0.2779]], "relaxed_in": "r²SCAN", "starting_structure": "a calculated one from the Alexandria database"}, "values": {"band_gap_eV": 0.73, "gap_type": "indirect, but nearly direct", "least_direct_gap_eV": 0.76, "band_gap_with_spin_orbit_eV": 0.73, "sizes_of_the_largest_moments_within_atomic_spheres_μB": {"Ti": 0.76}}, "ground_state": {"method": "r²SCAN", "program": "dft", "energy_above_hull_meV_per_atom": 65, "band_gap_eV": 0.08, "band_gap_with_spin_orbit_eV": 0.08, "magnetic_order": "antiferromagnetic"}, "notes_on_the_results": {"notes": ["Spin–orbit coupling doesn't change the gap in r²SCAN on this structure, and so is taken not to change HSE06's.", "The coupling changes the ground state's gap by at most a third, and on average narrows its direct gaps by under a third of the least one, so the bands are taken not to be inverted by it.", "The remaining notes are on the crystal's structure and ground state.", "In its magnetic order, a distortion strains the crystal by up to 0.6% and shifts atoms by up to 0.10 Å, which is averaged out in the structure that is given.", "The ground state's band edges weren't searched for again with spin–orbit coupling, so its gap with that may be too wide.", "Calculated moments can open a gap as narrow as this crystal's in one that is really a metal, as r²SCAN's do in TaSe₂, though a real gap may also be wider."]}, "run_times": {"this_property": ["HSE06 single point with band energies, 5 runs (44 atoms, 8 k-points, spin-polarised): from 2.3 min (bands at 6 k-points) to 3.4 min (bands at 11 k-points) on 32 vCPUs (AMD EPYC), summing to 14 min.", "PBEsol+U single point, 2 runs (44 atoms, 4 k-points, spin-polarised): 51 to 64 s each on 4 vCPUs (AMD EPYC).", "PBEsol+U search for the lowest filling of the orbitals (44 atoms, 4 k-points, spin-polarised, light settings): 15 min on 16 vCPUs (AMD EPYC).", "Together these used 12 vCPU-hours."]}}